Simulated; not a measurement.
{"formula": "ZnP2O6", "space_group": "C2/c", "property": "spin–orbit splittings at the band edges", "method": {"name": "r²SCAN with spin–orbit coupling", "program": "dft", "known_error": "In our tests on 11 semiconductors with no atom heavier than tellurium, r²SCAN's split-off energies were typically 5% under the measured ones (in Carrier and Wei, arXiv:cond-mat/0403409), while its gaps are usually too narrow, and its spin splittings have had only one test against measurement (Sakano et al., arXiv:1205.3005)."}, "notes": ["The bands, and so the gap, were made self-consistent with spin–orbit coupling, with no atom moved.", "The crystal has an inversion, which with time reversal keeps every level twofold, so no band's spins are split.", "Coordinates of k are in the reciprocal axes of the conventional cell.", "The remaining notes are on the crystal's structure and ground state.", "The gap in r²SCAN is typically 20 to 30% too narrow, by our tests."], "caution": "The crystal's structure or ground state is in some doubt; see the notes after the results.", "values": {"r²SCAN_gap_without_the_coupling_eV": 5.71, "r²SCAN_gap_with_the_coupling_eV": 5.71, "valence_top_at": "near k = (0.65, 0.02, −0.06)", "conduction_bottom_at": "Γ", "valence_spin_splitting_meV": 0, "valence_spin_splitting_coefficient_α_eV_Å": 0, "conduction_spin_splitting_meV": 0, "conduction_spin_splitting_coefficient_α_eV_Å": 0}, "structure": {"cell": {"a": 9.752, "b": 8.875, "c": 4.982, "beta": 108.44}, "sites": [["Zn", "4e", 0, 0.1171, 0.25], ["P", "8f", 0.2132, 0.4102, 0.2411], ["O", "8f", 0.1496, 0.2571, 0.1912], ["O", "8f", 0.125, 0.0733, 0.6577], ["O", "8f", 0.148, 0.494, 0.4585]], "relaxed_in": "r²SCAN", "starting_structure": "a calculated one from the Alexandria database"}, "ground_state": {"method": "r²SCAN", "program": "dft", "energy_above_hull_meV_per_atom": 0, "magnetic_order": "none"}, "notes_on_the_results": {"notes": ["Without the coupling, neither edge is a threefold level that lies clear of the other bands, so no split-off energy is given.", "The remaining notes are on the crystal's structure and ground state.", "The crystal's relaxation moved far from the starting structure."]}, "run_times": {"this_property": ["r²SCAN+SOC single point with band energies (18 atoms, 48 k-points, with a search for the band edges over many further k-points): 15 s on 16 vCPUs (AMD EPYC)."]}}